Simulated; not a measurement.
{"formula": "ScTi2", "space_group": "Cmcm", "property": "magnetic ordering temperature, exchange couplings and magnons", "method": {"name": "r²SCAN linear response, with a classical Monte Carlo", "program": "The DFT code and UppASD 6.0.2"}, "notes": ["The spins are turned slightly, with all the electrons free to relax, and the energy is mapped on E = −Σ J e·e over pairs of unit vectors, so a positive J favours parallel spins.", "The Curie–Weiss temperature is much rougher than an ordering temperature, and can have the wrong sign where couplings compete.", "A coupling's neighbours are the number of such pairs that an atom of its first site has, on average.", "An element's sites are numbered as they come in the structure.", "The remaining notes are on the crystal's structure and ground state.", "r²SCAN can give a metal moments that are too large, or that the real one lacks, and can choose the wrong order."], "caution": "Some of these results are doubtful; see the notes after them.", "values": {"neel_temperature_K": null, "mean_field_temperature_K": 635, "curie_weiss_temperature_K": -503, "model_keeps_the_order": true, "magnon_bandwidth_meV": 420, "fastest_magnon_speed_km_per_s": 160, "mean_spins_with_what_they_induce_μB": {"Ti1": 0.96, "Ti2": 0.32}, "chief_couplings": [{"pair": "Ti1–Ti2", "distance_Å": 2.84, "neighbours": 2, "spins": "half opposed", "J_meV": -11.2}, {"pair": "Ti1–Ti2", "distance_Å": 2.96, "neighbours": 2, "spins": "opposed", "J_meV": -9.6}, {"pair": "Ti1–Ti2", "distance_Å": 4.25, "neighbours": 4, "spins": "parallel", "J_meV": -4.6}, {"pair": "Ti2–Ti2", "distance_Å": 2.96, "neighbours": 4, "spins": "half opposed", "J_meV": -3.1}, {"pair": "Ti2–Ti2", "distance_Å": 3.05, "neighbours": 2, "spins": "opposed", "J_meV": -6.3}, {"pair": "Ti1–Ti1", "distance_Å": 3.05, "neighbours": 2, "spins": "opposed", "J_meV": -35.3}, {"pair": "Ti1–Ti1", "distance_Å": 4.6, "neighbours": 2, "spins": "opposed", "J_meV": -15.3}, {"pair": "Ti1–Ti1", "distance_Å": 4.87, "neighbours": 2, "spins": "parallel", "J_meV": 15.3}, {"pair": "Ti1–Ti1", "distance_Å": 5.52, "neighbours": 4, "spins": "parallel", "J_meV": 5.2}]}, "structure": {"cell": {"a": 3.053, "b": 15.958, "c": 4.869}, "sites": [["Sc", "4c", 0, 0.0589, 0.25], ["Ti", "4c", 0, 0.3776, 0.25], ["Ti", "4c", 0, 0.7276, 0.25]], "relaxed_in": "r²SCAN", "starting_structure": "a calculated one from the Open Quantum Materials Database"}, "ground_state": {"method": "r²SCAN", "program": "dft", "energy_above_hull_meV_per_atom": 60, "magnetic_order": "antiferromagnetic"}, "notes_on_the_results": {"notes": ["The state that began with all its spins parallel has moments of quite other sizes and reversed spins on Ti2, and lies 18 meV per spin above this order in r²SCAN, which is far less than spins in those directions do in the model. So its spins don't follow the model, and none of these values can be relied on.", "In this calculation it is a metal.", "All of one atom's couplings add up to: Ti1 +172, Ti2 +24.7 meV. In such a sum each counts as positive where it favours this order. The model fades them out between 12 and 24 Å, and each sum is of the faded ones, though the chief couplings are given whole. In the model, parallel spins lie 120 meV per spin above this order, with the structure held.", "This order isn't quite stable in the model, but cooling it in UppASD finds nothing that is lower by a thousandth of its energy. But the DFT code, with all the couplings that its k-mesh gives and none faded out, warned that the order is unstable. So it is doubtful that the order holds, though the model keeps it.", "In a classical Monte Carlo (UppASD) it orders at 354 K, against 635 K in mean field. In one direction the order has next to no stiffness, so the Monte Carlo's figure depends much on the shape of the sample that was simulated, and isn't given as a value.", "The magnons are from linear spin-wave theory without anisotropy. The long waves' speed in the slowest direction couldn't be settled. The higher magnons would be broadened by the electrons' spin flips. The model holds these small moments at a fixed size, so its magnons may be far off.", "The response is on a k-mesh of 384 points, with a smearing of 0.1 eV.", "A metal's distant couplings converge slowly. In our test on 142 metals of up to 16 atoms, by the force theorem, a k-mesh 1.5 times as fine, with the couplings faded out by 36 Å, changed the mean-field temperature by a median 1%. It changed those stiffnesses and magnon speeds that we would give as values by a median 3%, and one in ten by over 14%, and it reversed the order's stability against small turns in 9 of the metals.", "The remaining notes are on the crystal's structure and ground state.", "In its magnetic order, a distortion strains the crystal by up to 0.3% and shifts atoms by up to 0.04 Å, which is averaged out in the structure that is given."]}, "run_times": {"this_property": ["r²SCAN single point (12 atoms, 60 k-points, spin-polarised, light settings): 13 s on 4 vCPUs (Intel Xeon).", "r²SCAN single point with exchange couplings (12 atoms, 384 k-points, spin-polarised): 17 min on 16 vCPUs (Intel Xeon).", "UppASD, classical Heisenberg Monte Carlo temperature scan with the model's ground state and spin waves (8 spins and 7,804 couplings per cell, supercells of some thousands of spins): 9.6 min on 4 vCPUs (AMD EPYC).", "Together these used 5.3 vCPU-hours."]}}